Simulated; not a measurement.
{"formula": "Ag2AmBr8", "space_group": "C2/m", "property": "band gap", "method": {"name": "HSE06, without phonons or spin–orbit coupling", "program": "our DFT code", "known_error": "We have no test on such magnets, and in our tests on four magnetic dioxides of actinides HSE06 missed the measured gap by 0.3 eV on average."}, "notes": ["Whether the gap is direct is judged in the zone of the magnetic cell, which is twice as large as the crystal's primitive cell and folds its bands.", "With americium this gap may depend on the code: in our one test, of its diiodide, VASP's was 0.4 eV narrower than our DFT code's.", "Spin–orbit coupling, which is left out, splits a partly filled f shell, and may change this gap markedly.", "The remaining notes are on the crystal's structure and ground state.", "Nearly all the compounds of Am from which the hull is built are copies of like elements' compounds, so a missing competing phase is likelier than usual.", "A partly filled 5f shell has several states in r²SCAN, and a calculation can end in one that is up to 0.1 eV per atom above the lowest, with another gap and another ranking of the magnetic orders. In our tests against measurement, r²SCAN bound trivalent americium too weakly, by about 0.8 eV for each Am atom, and tetravalent by 0.4. So it can make americium divalent where it really isn't.", "The ground state's moments on americium are the spins alone, without the orbital moments that spin–orbit coupling brings. In trivalent americium, the usual kind, the orbital moment cancels the spin, so americium may really have no moment.", "r²SCAN puts the filled 5f levels of americium too high and the empty ones too low, so the real gap may be much wider than r²SCAN's, as it was by 1.5 to 2 eV in our tests of three dioxides.", "r²SCAN+rVV10 can choose the wrong magnetic order, or give one to a crystal that really has none."], "structure": {"cell": {"a": 10.913, "b": 10.539, "c": 6.738, "beta": 110.46}, "sites": [["Ag", "4i", 0.1471, 0, 0.6112], ["Am", "2a", 0, 0, 0], ["Br", "4i", 0.254, 0, 0.3232], ["Br", "4i", 0.4279, 0, 0.8228], ["Br", "8j", 0.084, 0.193, 0.801]], "relaxed_in": "r²SCAN+rVV10", "starting_structure": "a guess, made by putting other elements into another crystal's structure, with its cell estimated from like compounds, by learned potentials and a fit to DFT's volumes"}, "values": {"band_gap_eV": 0.83, "gap_type": "indirect", "least_direct_gap_eV": 0.87, "band_gap_with_spin_orbit_eV": null}, "ground_state": {"method": "r²SCAN+rVV10", "program": "our DFT code", "energy_above_hull_meV_per_atom": 93, "band_gap_eV": 0.22, "band_gap_with_spin_orbit_eV": 0.24, "magnetic_order": "antiferromagnetic"}, "notes_on_the_results": {"notes": ["HSE06 with spin–orbit coupling isn't set up here for magnets. The change that the coupling makes in r²SCAN+rVV10 would leave a gap of 0.85 eV, but what it does to this partly filled shell there needn't hold in HSE06."]}, "run_times": {"this_property": ["Our DFT code, HSE06 single point with band energies, 3 runs (22 atoms, 12 k-points, bands at 7 k-points, spin-polarised): 15 to 21 min each on 32 vCPUs (Intel Xeon), summing to 55 min.", "Our DFT code, PBEsol+U single point, 2 runs (22 atoms, 6 k-points, spin-polarised): 49 to 80 s each on 4 vCPUs (Intel Xeon).", "Our DFT code, PBEsol+U single point (22 atoms, 6 k-points, spin-polarised): 1.8 min on 16 vCPUs (Intel Xeon).", "Our DFT code, PBEsol+U search for the lowest filling of the orbitals (22 atoms, 6 k-points, spin-polarised, light settings): 6.1 min on 4 vCPUs (Intel Xeon).", "Together these used 30 vCPU-hours."]}}